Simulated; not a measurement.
{"what": "Decomposition of CH3CCN(CH3)CH3 in the gas", "formula": "C5H9N", "about": "The first step by which one uncharged molecule falls into two, in the gas, which competes with atomic layer deposition. Routes of several steps, chains of radicals, reactions between molecules and those on surfaces weren't searched, and any of them can be far faster. The molecule is a precursor, a co-reactant or a possible by-product of a cycle that deposits a conductor, and may never have been made. Formulas show which atoms are joined, and no multiple bonds.", "method": {"program": "The DFT code, in Gaussian basis sets, with all electrons and scalar relativity (X2C), but for the values that are marked as in plane waves.", "search": "The learned potential OrbMol-v2 searched each species' shapes, conformers and spins. It also ranked the breaking of every bond outside a ring, and the usual eliminations, in which an atom or group moves through a ring of up to six to another that then leaves. It sought the saddles of up to six with low products. DFT followed the loss of each ligand from a metal, and what the potential found likeliest of the rest. Retro-ene steps, those that break two bonds of a ring, and most within one alkyl group weren't searched.", "structures": "The lowest few forms of each low spin, and the saddles, were relaxed in PBE0-D3(BJ), which also gave the harmonic vibrations. That used x2c-TZVPPall on C and H, and the energies' basis on other atoms.", "energies": "Single points on those structures, each with a search for lower electronic states, in x2c-TZVPPall (quadruple zeta from K on) with added diffuse functions, and with no counterpoise correction. Open shells are unrestricted, and so is a singlet where that lowers it. Each species has the spin that is lowest in ωB97M-V, which is the main method, and a saddle has the molecule's. ωB97M(2) is a double hybrid, which can fail badly for a partly filled d shell.", "CCSD(T)": "On restricted Hartree–Fock orbitals, in x2c-TZVPPall, plus MP2's change on going to x2c-QZVPPall with added diffuse functions. Hf to Hg instead have cc-pwCVTZ-PP and cc-pwCVQZ-PP, with core potentials. The valence is correlated, with any shells just under it. It isn't extrapolated to a complete basis.", "plane_waves": "Four functionals that are used on metals' surfaces are shown for comparison, and enter no rate. They are PAW single points on the same structures and spins, with 10 Å or more between periodic images, and cutoffs centred on 510 or 570 eV. RPBE has no dispersion, and optB88-vdW is close kin to rev-vdW-DF2, so their agreement shows little.", "thermal_terms": "An ideal gas of rigid rotors with unscaled harmonic vibrations, in one conformer. The entropy of modes under about 100 cm⁻¹ is damped by Grimme's formula. All the methods share these terms, and the spin–orbit shift.", "charges_and_bond_orders": "Intrinsic charges come from the DFT code's own form of intrinsic atomic orbitals, and bond orders are Wiberg–Mayer indices in similar orbitals.", "rates": "A channel with a saddle has transition-state theory's rate, with no tunnelling. One without is a rough ceiling, as no path was calculated: the equilibrium constant, times the rate at which its products would rejoin at every collision of hard spheres 5 Å across. That ceiling and kT/h cap every channel. A barrier to rejoining, a change of spin or the need to line up can make the real rate lower by powers of ten. Each is then slowed to 100 Pa of N2 by Lindemann and Hinshelwood's formula, with strong collisions and harmonic states. They're forward rates alone, and an error of 10 kJ/mol changes one 8-fold at 300 °C. The shared entropies' error can be tenfold too, and isn't in the spread."}, "check_against_measurements": "On 36 measured main-group bond enthalpies (nearly all to H, halogens or alkyls, and none of them to Ga or In), ωB97M-V is off by a mean of 10 kJ/mol (3.1%), and passes the marks that were set beforehand. Against 5 measured rates of silanes' and aluminium alkyls' eliminations at high pressure, the rates were off by a mean factor of 18.1 in ωB97M-V, 19.8 in PBE0-D3(BJ) and 86.0 in r²SCAN-D4. As free-energy barriers, in ωB97M-V, 8 differences between them of over 0.2 eV (0.68 on average) were 29% off, and 100% had the right sign. So ωB97M-V missed our pass mark (tenfold, with differences under 50% off and 85% right in sign). No transition metal's rate was checked, nor the slowing at low pressure.", "searched": {"starts_of_the_molecule": 32, "channels_ranked_by_the_learned_potential": 6, "saddles_sought": 0, "saddles_that_it_found": 0}, "doubts": ["A molecule with a ring or a multiple bond often falls apart fastest by a shift of hydrogen, a retro-ene step or its ring's opening, which the total lacks."], "channels": [{"reaction": "CH3CCN(CH3)CH3 → CH3CCNCH3 + CH3", "how": "a covalent bond breaks", "products_less_the_molecule": {"enthalpy_at_298_K_kJ_per_mol": {"ωB97M-V": 274.7, "PBE0-D3(BJ)": 258.6, "r²SCAN-D4": 224.9, "ωB97M(2)": 283.9, "CCSD(T)": 275.1}, "agreement": "They agree on its sign, and span 59 kJ/mol, or 21% of ωB97M-V's.", "the_same_in_plane_waves": {"rev-vdW-DF2": 254.7, "r²SCAN+rVV10": 227.4, "optB88-vdW": 246.2, "RPBE": 214.3}, "PBE0-D3(BJ)_entropy_at_298_K_and_1_bar_J_per_mol_K": 176}, "ceiling_on_the_forward_rate_at_300_°C": {"log10_per_s_in_100_Pa_of_N2": {"ωB97M-V": -5.8, "PBE0-D3(BJ)": -4.4, "r²SCAN-D4": -1.4, "ωB97M(2)": -6.7, "CCSD(T)": -5.9}, "in_ωB97M-V": {"at_high_pressure": {"log10_per_s": -5.8, "Arrhenius_energy_kJ_per_mol": 274, "log10_of_the_prefactor_per_s": 19.1}, "log10_of_the_share_of_10_Pa_of_this_reactant_that_this_step_alone_would_split_at_equilibrium": -5.9}}}, {"reaction": "CH3CCN(CH3)CH3 → CH3N(CH3)CCCH2 + H", "how": "a covalent bond breaks", "products_less_the_molecule": {"enthalpy_at_298_K_kJ_per_mol": {"ωB97M-V": 363.1, "PBE0-D3(BJ)": 344.3, "r²SCAN-D4": 334.7, "ωB97M(2)": 369.9, "CCSD(T)": 369.0}, "agreement": "They agree on its sign, and span 35 kJ/mol, or 10% of ωB97M-V's.", "the_same_in_plane_waves": {"rev-vdW-DF2": 345.4, "r²SCAN+rVV10": 335.0, "optB88-vdW": 342.2, "RPBE": 326.0}, "PBE0-D3(BJ)_entropy_at_298_K_and_1_bar_J_per_mol_K": 117}, "ceiling_on_the_forward_rate_at_300_°C": {"log10_per_s_in_100_Pa_of_N2": {"ωB97M-V": -16.2, "PBE0-D3(BJ)": -14.5, "r²SCAN-D4": -13.6, "ωB97M(2)": -16.8, "CCSD(T)": -16.7}, "in_ωB97M-V": {"at_high_pressure": {"log10_per_s": -16.2, "Arrhenius_energy_kJ_per_mol": 368, "log10_of_the_prefactor_per_s": 17.3}, "log10_of_the_share_of_10_Pa_of_this_reactant_that_this_step_alone_would_split_at_equilibrium": -11.4}}}], "these_channels_together": {"conditions": "10 Pa of the vapour in 100 Pa of N2. In ωB97M-V at 300 °C the fastest is CH3CCN(CH3)CH3 → CH3CCNCH3 + CH3, which has only a ceiling. It's for single molecules, with no oligomer counted.", "fastest_of_them_at_300_°C": "the same in every method", "log10_of_the_ceiling_on_the_forward_rate_per_s": {"100 °C": {"ωB97M-V": -19.2, "PBE0-D3(BJ)": -17.0, "r²SCAN-D4": -12.2, "ωB97M(2)": -20.5, "CCSD(T)": -19.3}, "200 °C": {"ωB97M-V": -11.1, "PBE0-D3(BJ)": -9.3, "r²SCAN-D4": -5.6, "ωB97M(2)": -12.1, "CCSD(T)": -11.1}, "300 °C": {"ωB97M-V": -5.8, "PBE0-D3(BJ)": -4.4, "r²SCAN-D4": -1.4, "ωB97M(2)": -6.7, "CCSD(T)": -5.9}, "400 °C": {"ωB97M-V": -2.1, "PBE0-D3(BJ)": -0.9, "r²SCAN-D4": 1.4, "ωB97M(2)": -2.9, "CCSD(T)": -2.2}}, "spread_across_methods_in_powers_of_ten": {"100 °C": 8.3, "200 °C": 6.5, "300 °C": 5.3, "400 °C": 4.3}, "°C_at_which_the_ceiling_on_the_forward_rate_reaches_0.01_per_s": {"ωB97M-V": 405, "PBE0-D3(BJ)": 365, "r²SCAN-D4": 280, "ωB97M(2)": 430, "CCSD(T)": 405}, "°C_at_which_CH3CCN(CH3)CH3 → CH3CCNCH3 + CH3_alone_would_split_1%_of_10_Pa_of_its_reactant_at_equilibrium": {"ωB97M-V": 560, "PBE0-D3(BJ)": 510, "r²SCAN-D4": 410, "ωB97M(2)": 590, "CCSD(T)": 560}}, "species": [{"species": "CH3CCN(CH3)CH3", "spin_in_ωB97M-V": "singlet", "in_PBE0-D3(BJ)": {"bond_lengths_Å": {"C–H": [1.09, 1.1], "C–C": [1.21, 1.45], "C–N": [1.34, 1.45]}, "dipole_moment_D": 0.91, "highest_filled_level_eV": -5.67, "orbital_gap_eV": 5.48, "zero_point_energy_kJ_per_mol": 340.6, "entropy_at_298_K_J_per_mol_K": 363, "atoms_Å": "C 0.000 0.000 0.000; H -0.645 -0.661 -0.584; H -0.162 -0.227 1.057; H -0.339 1.023 -0.179; C 1.389 -0.166 -0.387; C 2.546 -0.315 -0.688; N 3.842 -0.494 -0.996; C 4.632 0.716 -1.122; H 5.691 0.453 -1.117; H 4.430 1.369 -0.275; H 4.410 1.263 -2.049; C 4.117 -1.499 -2.003; H 5.182 -1.737 -1.988; H 3.554 -2.403 -1.775; H 3.847 -1.162 -3.013"}}, {"species": "CH3", "spin_in_ωB97M-V": "doublet", "in_PBE0-D3(BJ)": {"bond_lengths_Å": {"C–H": [1.08]}, "atoms_Å": "C 0.000 0.000 0.000; H 0.208 0.568 0.894; H -0.318 -1.029 0.076; H 0.110 0.460 -0.970"}}, {"species": "CH3CCNCH3", "spin_in_ωB97M-V": "doublet", "in_PBE0-D3(BJ)": {"bond_lengths_Å": {"C–H": [1.09], "C–C": [1.24, 1.45], "C–N": [1.27, 1.44]}, "atoms_Å": "C 0.000 0.000 0.000; H -0.745 -0.555 0.580; H 0.211 0.930 0.533; H -0.466 0.249 -0.958; C 1.184 -0.806 -0.190; C 2.171 -1.527 -0.368; N 3.140 -2.308 -0.606; C 4.391 -2.105 0.082; H 5.179 -1.953 -0.662; H 4.646 -3.020 0.623; H 4.383 -1.261 0.778"}}, {"species": "CH3N(CH3)CCCH2", "spin_in_ωB97M-V": "doublet", "in_PBE0-D3(BJ)": {"bond_lengths_Å": {"C–H": [1.08, 1.09, 1.1], "C–C": [1.23, 1.36], "C–N": [1.33, 1.45]}, "atoms_Å": "C 0.000 0.000 0.000; H 0.523 0.915 0.242; H 0.069 -0.381 -1.010; C -0.728 -0.657 0.944; C -1.379 -1.252 1.796; N -2.137 -1.860 2.700; C -2.540 -3.227 2.440; H -2.783 -3.335 1.385; H -1.747 -3.942 2.694; H -3.425 -3.460 3.034; C -1.940 -1.515 4.093; H -1.082 -2.045 4.528; H -2.836 -1.778 4.658; H -1.770 -0.444 4.178"}}, {"species": "H", "spin_in_ωB97M-V": "doublet"}], "relaxed_again_in_plane_waves": {"method": "From the same search, relaxed in rev-vdW-DF2 with the spin held, and with vibrations by finite differences. Its entropy is harmonic, at 1 bar, with softer modes raised to 50 cm⁻¹.", "species": [{"species": "CH3CCN(CH3)CH3", "in_rev-vdW-DF2": {"spin": "singlet", "entropy_at_298_K_J_per_mol_K": 370, "wavenumbers_cm⁻¹_(imaginary_as_negative)": "17 113 127 197 208 239 292 357 441 565 659 918 1014 1018 1031 1081 1130 1134 1195 1334 1374 1391 1417 1426 1430 1434 1441 1445 1468 2276 2870 2874 2924 2971 2984 2984 2984 3041 3042"}}]}, "run_times": ["search over shapes, conformers and spins, with the learned potential OrbMol-v2, 4 runs (4 to 15 atoms): 16 to 43 s each on 4 vCPUs (AMD EPYC).", "rev-vdW-DF2 relaxations and vibrations in plane waves, in the DFT code (15 atoms): 849 s on 8 vCPUs (AMD EPYC).", "single points in four functionals in plane waves, in the DFT code, 6 runs (1 to 15 atoms): 67 to 185 s each on 8 vCPUs (AMD EPYC).", "PBE0-D3(BJ) relaxations and vibrations, in the DFT code, 5 runs (1 to 15 atoms): 3 to 65 s each on 4 vCPUs (AMD EPYC).", "single points in four functionals, with PBE0's charges and bond orders, in the DFT code, 5 runs (1 to 15 atoms): 4 to 82 s each on 4 vCPUs (AMD EPYC).", "survey of the ways to fall apart, with the learned potential OrbMol-v2 (15 atoms): 34 s on 4 vCPUs (AMD EPYC).", "CCSD(T) in a triple-zeta basis, and MP2 in a quadruple-zeta one, in the DFT code, 2 runs (14 to 15 atoms): 35 to 201 s each on 16 vCPUs (AMD EPYC).", "CCSD(T) in a triple-zeta basis, and MP2 in a quadruple-zeta one, in the DFT code, 2 runs (1 to 4 atoms): 2 to 4 s each on 4 vCPUs (AMD EPYC).", "CCSD(T) in a triple-zeta basis, and MP2 in a quadruple-zeta one, in the DFT code (11 atoms): 138 s on 8 vCPUs (AMD EPYC)."]}